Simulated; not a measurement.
{"formula": "Ca2NiZn", "space_group": "P2_1/m", "property": "relaxed structure and formation energy", "method": {"name": "r²SCAN", "program": "dft", "known_error": "On alloys and other crystals with few anions or none in our tests, it missed measured formation enthalpies by 0.05 eV per atom and volumes by 1.5% on average. Its competing phases and elements may have used one too. Put on one zero, their energies agreed within 0.13 meV per atom in nine of ten, but about one magnetic run in fifty ended in another state."}, "notes": ["A learned potential took the relaxation's first steps, and DFT finished it. No distortion of lower symmetry was looked for, except any that an order of spins or orbitals brings, so the crystal may be unstable against one.", "The hull is built from a list of measured and predicted phases of these elements, in the same method. Most of those were relaxed by a learned potential and then loosely by DFT, which in a few left the potential's cell as it was.", "In our tests the cohesive energies of 22 transition metals missed by 0.4 eV per atom on average, and a compound carries its elements' errors in proportion.", "The states at the Fermi level are averaged over about 0.1 eV.", "A label such as Ca1 counts that element's sites, in the structure's order.", "The formation energy is relative to fcc Ca, ferromagnetic fcc Ni and hcp Zn.", "Our list of phases has no other structure of this formula, so none was compared."], "structure": {"cell": {"a": 5.825, "b": 4.16, "c": 8.319, "beta": 109.05}, "sites": [["Ca", "2e", 0.2013, 0.25, 0.4229], ["Ca", "2e", 0.7243, 0.25, 0.9347], ["Ni", "2e", 0.1778, 0.25, 0.7759], ["Zn", "2e", 0.6573, 0.25, 0.2785]], "relaxed_in": "r²SCAN", "before_relaxation": {"source": "a calculated one from the Alexandria database", "space_group": "P2_1/m", "cell": {"a": 5.86, "b": 4.178, "c": 8.357, "beta": 108.98}, "sites": [["Ca", "2e", 0.2, 0.25, 0.4225], ["Ca", "2e", 0.7253, 0.25, 0.9349], ["Ni", "2e", 0.1713, 0.25, 0.7779], ["Zn", "2e", 0.6537, 0.25, 0.2793]]}}, "values": {"formation_energy_eV_per_atom": -0.174, "energy_above_hull_meV_per_atom": 17, "cohesive_energy_eV_per_atom": 2.75, "band_gap_eV": 0.0, "states_at_fermi_level_per_eV_per_atom": 0.57, "unenhanced_sommerfeld_coefficient_mJ_per_K2_per_mol_of_atoms": 1.34, "density_g_per_cm3": 3.56, "volume_Å3_per_atom": 23.82, "magnetic_order": "none", "dimensions_of_bonding": 3, "is_polar": false, "nearest_neighbours_Å": {"Ni–Zn": 2.4, "Ca–Ni": 2.98, "Ca–Zn": 3.0}, "neighbours": {"Ca1": "3 Ni (1 at 2.98 and 2 at 3.09 Å), 4 Zn (1 at 3.00, 2 at 3.14 and 1 at 3.25 Å) and 4 Ca (2 at 3.66 and 2 at 3.77 Å)", "Ca2": "3 Zn (1 at 3.01 and 2 at 3.14 Å), 4 Ni (1 at 3.02, 2 at 3.09 and 1 at 3.32 Å) and 6 Ca (2 at 3.68 and 4 at 3.77 Å)", "Ni": "2 Zn at 2.40 Å (121° apart) and 7 Ca at 2.98 to 3.32 Å", "Zn": "2 Ni at 2.40 Å (121° apart) and 7 Ca at 3.00 to 3.25 Å"}, "lowest_mixture_of_other_formulas": [{"formula": "Ca3NiZn2", "space_group": "Pnma", "share_of_atoms": 0.643, "formation_energy_eV_per_atom": -0.213, "structure_is_from": "Alexandria"}, {"formula": "Ca3Ni2", "space_group": "C2/m", "share_of_atoms": 0.179, "formation_energy_eV_per_atom": -0.102, "structure_is_from": "our own calculations"}, {"formula": "Ca2Ni2Zn", "space_group": "Immm", "share_of_atoms": 0.179, "formation_energy_eV_per_atom": -0.2, "structure_is_from": "OQMD"}], "energy_above_that_mixture_meV_per_atom": 17}, "notes_on_the_results": {"notes": ["The relaxed crystal is itself among the listed phases, one from Alexandria.", "No lower state came from starting with parallel or opposed spins."]}, "run_times": {"relaxation_and_ground_state": ["The learned potential PET-OMat, first guess at the structure, which DFT may not use (8 atoms): 10 s on 4 vCPUs (AMD EPYC).", "r²SCAN single point, 8 runs (8 atoms): from 7 s (200 k-points, light settings) to 30 s (180 k-points, spin-polarised, light settings) on 4 vCPUs, summing to 2.3 min.", "r²SCAN single point, 3 runs: from 8 s to 24 s (both of those: 16 atoms, 100 k-points, spin-polarised, light settings) on 16 vCPUs (AMD EPYC), summing to 45 s.", "r²SCAN single point, 2 runs (16 atoms, spin-polarised, light settings): 3 s (105 k-points) and 3 s (90 k-points) on one H100 GPU.", "r²SCAN relaxation (8 atoms, 240 k-points, 5 steps): 19 s on 4 vCPUs (Intel Xeon 6975P-C).", "r²SCAN single point with band energies (8 atoms, 240 k-points, bands at 327 k-points): 34 s on 4 vCPUs (AMD EPYC).", "Together these used 26 vCPU-minutes and 7 s of an H100."]}}